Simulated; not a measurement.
{"formula": "GdPdBi", "space_group": "F-43m", "property": "the elastic constants, and the bulk, shear and Young's moduli", "method": {"name": "small strains, starting from the crystal as relaxed in PBE+D3", "program": "our DFT code", "run_in": "PBE+D3", "as_run": ["Our DFT code strained the relaxed crystal, in PBE+D3."], "in_general": "The cell is strained slightly along each independent direction, its atoms are relaxed, and the elastic constants are read from the stresses, in the ground state's own method and magnetic order. The moduli are Hill's means for a dense polycrystal at 0 K. They say how a perfect crystal gives at first, and nothing of when it yields or breaks. Our DFT code, VASP or ABINIT gives the forces and stresses, and our own scripts fit the constants to them. Outside our DFT code they also relax the atoms, and they correct VASP's stress for its cutoff."}, "notes": ["Our DFT code strained the relaxed crystal, in PBE+D3."], "structure": {"cell": {"a": 6.68}, "sites": [["Gd", "4a", 0, 0, 0], ["Pd", "4c", 0.25, 0.25, 0.25], ["Bi", "4b", 0.5, 0.5, 0.5]], "relaxed_in": "PBE+D3", "starting_structure": "a calculated one from the Materials Project"}, "values": {"bulk_modulus_in_GPa": 84, "shear_modulus_in_GPa": 39, "Young's_modulus_in_GPa": 102}, "notes_on_the_results": {"notes": ["Elastic constants in GPa (atoms relaxed under strains of about 1%, averaged over magnetic domains): C₁₁ = 137, C₁₂ = 57.5, C₄₄ = 38.9.", "A polycrystal, by Hill's mean: bulk modulus 84.0 GPa, shear modulus 39.2 GPa, Young's modulus 102 GPa, Poisson's ratio 0.30."]}, "run_times": {"this_calculation": ["Our DFT code, PBE+D3 relaxation in a fixed cell for the elastic constants, 5 runs (6 atoms, 14×14×14 k-mesh, spin-polarised): from 43 s (1 step) to 4.0 min (3 steps) on 16 vCPUs, summing to 14 min."]}}